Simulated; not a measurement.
{"film": "amorphous Ga–Zn oxide (Ga:Zn = 1:1)", "defect": "one added H", "method": "Plane-wave PAW DFT in VASP 6.6.1, with the potentials In_d, Ga_d_GW, Zn, O and H, at 450 eV, in a periodic amorphous cell of about 72 metal atoms, made self-consistent at the one k-point (¼, ¼, ¼). Each run begins with a rough one in PBEsol, which in a charged cell gives a BRMIX warning, as it starts from neutral atoms. Every run is a single point at a structure that r²SCAN relaxed in our DFT code, in a cell that a learned potential had quenched. A defect's structure is a minimum from a search about one site. It needn't be the lowest there, nor its charge the stable one. The cell has one defect for about 100 O, and a uniform background cancels any charge. Its O are matched to the perfect film's by the least movement, which also names any vacant site, and a distance from the defect is from the nearest of that site and its H. r²SCAN and LAK are meta-GGAs, and HSE06 is a screened hybrid. A shift is a core electron's binding energy, as XPS sees it, less its element's mean in the perfect cell. An initial-state shift has no hole, and is that of the depth of r²SCAN's 1s level, for the metals too. A shift with the hole comes from the cost in total energy of taking an electron from one atom's O 1s, In 3d, Ga 2p or Zn 2p shell and out of the cell, while the valence electrons relax, without spin, and the atoms and the other core electrons are held. That cost less the 1s level's depth is set against its mean over eight O, or two atoms of that metal, drawn at random from the perfect cell, and the difference is added to the initial-state shift. A defect's cell is aligned with the perfect one on the levels of the half of the atoms that lie furthest from the defect. The atoms described are any hydroxyl's O, the nearest metal to any H on metal and, where electrons are trapped, the nearby metal or pair of metals whose spheres gain most s electrons in r²SCAN. Beside an H, those must also match the metals that hold the electrons in our DFT code. If that leaves no O or no metal, the most changed one is added, which is that within 4 Å whose 1s level the defect moves most, up or down. In, Ga and Zn count as bonded to O within 2.65, 2.35 and 2.5 Å, and to H within 2.45, 2.2 and 2.25, and H to O within 1.3.", "film's_making": "The film is modelled by 8 cubic, periodic and stoichiometric cells of 162 atoms, with no surface and no hydrogen of their own. A learned potential cooled each from a melt, at 10 K/ps from 1,900 to 700 K, at no pressure. r²SCAN relaxed the cells to zero pressure, though a cube keeps a shear stress of about 1 GPa, and aged them: it put a vacancy (neutral, and +2) or a proton at each O, or a hydride beside each metal atom, relaxed, undid that and relaxed again, and kept any form that was over 0.04 eV lower with no O–O or metal–metal bond. A wider search can still find lower ones. A sputtered or ALD film isn't made so, and its structure may differ.", "known_errors": "An initial-state shift can have the wrong sign beside a defect: in our first 450 or so defects, r²SCAN's hole added 0.4 to 1.0 eV at a hydroxyl, and took 0.3 to 1.0 eV from a metal with trapped electrons, 0.2 ± 0.1 from a hydride's metal and 0.1 ± 0.2 from an O beside a vacancy. Beside a charged defect that was alone, with no free carriers, the shifts would be roughly 0.2 eV higher for each positive charge and lower for each negative one, which can be 100% of them, and that isn't added. The few drawn atoms leave the zero of the shifts with a hole unsure by about 0.04 eV, or 8% of a shift of 0.5 eV. In five defects' cells, a cutoff of 600 eV or four k-points moved r²SCAN's shifts by at most 0.01 eV, or 2% of their mean size. Between gases, such shifts were within about 5% of those of PySCF with all electrons, though each metal had only two or three gases. No larger cell was tried, and no second code has repeated a film.", "lab_check": "Against hydroxyls' measured O 1s shifts in eight crystalline hydroxides and oxyhydroxides, r²SCAN's were 14% (0.16 eV) off on average, mostly too small, which passes our bar of 25%. LAK's and HSE06's were 12% off. In amorphous InGaZnO₄, ZnGa₂O₄ and ZnAl₂O₄, seven separations of O 1s from a metal's line, less the same in that metal's own oxide, were 92% (0.23 eV) off in r²SCAN, which misses that bar, though the sources themselves scatter by 0.1 to 0.3 eV. The shifts of metal–metal bonds in GaSe and InSe had the right sign and were 33% too small, but are too few for a test. No shift at a vacancy or a hydride was checked.", "series": "XPS shifts: added H atoms in amorphous Ga–Zn oxide (Ga:Zn = 1:1)", "cell": {"name": "cell 8, site 98", "atoms_with_no_defect": "Ga36 Zn36 O90", "side_Å": 12.65, "film's_density_g/cm³": 5.17}, "charge": "−1", "hydrogen_is": "a hydroxyl", "atoms_within_4_Å_of_the_defect_or_described_below,_by_their_numbers_in_this_cell,_xyz_in_Å": "H 162: 0.00 0.00 0.00; O 88: 0.30 0.61 0.70; O 109: -0.09 -0.79 -1.55; Zn 65: -1.13 0.76 1.99; Zn 40: 2.19 0.44 1.17; O 96: -2.50 0.38 0.64; Ga 18: -0.97 -2.27 -0.89; Ga 9: 1.70 -0.08 -2.05; Zn 43: -1.14 0.70 -2.34; O 132: -1.29 -2.24 0.92; Zn 51: 1.28 2.46 -0.43; O 98: 2.59 0.94 -0.70; O 129: 0.59 1.55 -2.47; O 131: 2.63 -1.65 -1.51; O 75: 1.43 -2.78 1.52; O 83: 2.00 2.41 1.60; Zn 37: -2.96 -1.35 1.38; Zn 70: 1.89 -3.01 -0.36; O 79: -0.29 3.54 -0.62; O 117: -0.99 2.86 2.20; Ga 14: -0.30 -3.07 2.23; O 157: 0.21 -3.66 -1.03; Ga 35: -3.55 1.54 -0.22; O 80: -2.92 1.60 -2.02; O 100: 2.74 -0.45 2.73; Ga 32: -1.62 -0.61 3.92", "about_this_form": ["Its H is bonded as at charge +1, and metals nearby trap the two further electrons. Except in Ga-rich films with no In, such forms nearly always lie over their site's form at +1 in HSE06, even with the Fermi level at the conduction edge.", "The film doesn't go back once this defect is undone, so its changes include a lasting rearrangement."], "atoms": [{"line": "O 1s of atom 88", "is": "a hydroxyl's O", "neighbours_(and_how_many_O_each_metal_has)": "Zn at 1.92 Å (3 O), Zn at 1.96 Å (4 O), Zn at 2.38 Å (6 O); H at 0.977 Å", "from_the_defect_Å": 0.98, "in_the_perfect_film": "Ga at 1.84 Å (4 O), Zn at 1.96 Å (4 O), Zn at 1.98 Å (4 O), Zn at 2.26 Å (5 O)", "moved_from_there_Å": 2.87, "initial-state_shift_in_r²SCAN_eV": -0.45, "of_which_the_change_from_the_perfect_film_eV": -0.36, "shift_with_the_hole_eV": {"r²SCAN": 0.14, "LAK": 0.23, "HSE06": 0.09}}, {"line": "Ga 2p of atom 32", "is": "a metal with a share of the trapped electrons", "neighbours": "O at 1.91, 1.92 and 2.05 Å; nearest metal Zn at 2.42 Å", "from_the_defect_Å": 4.29, "in_the_perfect_film": "O at 1.84, 1.85, 1.86 and 1.91 Å; nearest metal Zn at 3.05 Å", "moved_from_there_Å": 0.35, "s_electrons_gained_in_r²SCAN": 0.14, "initial-state_shift_in_r²SCAN_eV": -0.07, "of_which_the_change_from_the_perfect_film_eV": -0.23, "shift_with_the_hole_eV": {"r²SCAN": -0.57, "LAK": -0.54, "HSE06": -0.63}}, {"line": "Zn 2p of atom 65", "is": "a metal with a share of the trapped electrons", "neighbours": "O at 1.92, 1.96 and 2.11 Å; nearest metal Ga at 2.42 Å", "from_the_defect_Å": 2.41, "in_the_perfect_film": "O at 1.88, 1.98, 2.00 and 2.12 Å; nearest metal Ga at 2.79 Å", "moved_from_there_Å": 0.73, "s_electrons_gained_in_r²SCAN": 0.09, "initial-state_shift_in_r²SCAN_eV": 0.26, "of_which_the_change_from_the_perfect_film_eV": -0.08, "shift_with_the_hole_eV": {"r²SCAN": -0.39, "LAK": -0.43, "HSE06": -0.47}}], "other_atoms_within_4_Å": {"columns": "the atom (and its neighbours), its distance from the defect in Å, its initial-state shift in r²SCAN, and the change in that from the perfect film, in eV", "rows": ["O 109 (Ga2Zn) 1.74 -0.22 0.15", "Zn 40 (4 O) 2.52 -0.13 -0.36", "O 96 (GaZn2) 2.60 -0.71 -0.75", "Ga 18 (4 O) 2.62 -0.07 0.09", "Ga 9 (5 O) 2.66 -0.33 0.14", "Zn 43 (4 O) 2.69 0.01 0.01", "O 132 (Ga2Zn) 2.74 -0.12 -0.02", "Zn 51 (6 O, was 5 O) 2.80 -0.54 -0.25", "O 98 (GaZn3) 2.84 -0.34 0.03", "O 129 (Ga2Zn2) 2.97 -0.36 -0.01", "O 131 (Ga2Zn) 3.45 -0.38 0.15", "O 75 (Ga2Zn) 3.48 0.00 -0.03", "O 83 (Ga2Zn2, was GaZn3) 3.52 -0.55 -0.77", "Zn 37 (4 O) 3.53 -0.26 -0.21", "Zn 70 (4 O) 3.58 0.20 0.01", "O 79 (GaZn2) 3.61 -0.63 -0.16", "O 117 (GaZn3) 3.74 0.30 0.39", "Ga 14 (4 O) 3.80 0.18 -0.12", "O 157 (Ga2Zn) 3.81 0.04 0.01", "Ga 35 (4 O) 3.87 -0.34 -0.46", "O 80 (Ga2Zn2) 3.89 0.24 -0.24", "O 100 (GaZn2, was GaZn3) 3.89 0.03 -0.33"]}, "initial-state_shifts_in_r²SCAN_of_the_cell's_89_O_other_than_a_hydroxyl's": {"mean_change_from_the_perfect_film_of_the_13_within_4_Å_eV": -0.12, "greatest_eV": {"here": 1.12, "at_the_same_sites_in_the_perfect_film": 1.09}, "number_over_+0.8_eV": {"here": 1, "at_the_same_sites_in_the_perfect_film": 2}}, "rough_addition_to_the_shifts_beside_the_defect_if_it_were_alone,_with_no_background_or_free_carriers,_as_a_point_charge_in_the_film's_calculated_static_permittivity_eV": -0.25, "mean_seconds_for_one_hole_on_16_vCPUs,_with_the_last_two_starting_from_r²SCAN's_orbitals": {"the start in PBEsol": 313, "r²SCAN": 402, "LAK": 401, "HSE06": 2725}, "run_times": ["r²SCAN ground state, with core levels and field gradients, in VASP, 2 runs (162 to 163 atoms): 449 to 551 s each on 16 vCPUs (AMD EPYC, Intel Xeon).", "single points with a core hole in r²SCAN, then LAK, then HSE06, in VASP, 3 runs (163 atoms): 2,798 to 4,456 s each on 16 vCPUs (AMD EPYC, Intel Xeon).", "LAK ground state, with core levels and field gradients, in VASP (163 atoms): 640 s on 16 vCPUs (Intel Xeon).", "HSE06 ground state, with core levels and field gradients, in VASP (163 atoms): 4,051 s on 16 vCPUs (Intel Xeon)."]}